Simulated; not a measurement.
{"property": "XPS core-level shifts at a defect", "host": "wurtzite AlN", "formula": "AlN", "space_group": "P6_3mc", "defect": "Be on a site of Al next to Ga on a site of Al", "symbol": "Be_Al–Ga_Al(-1)", "charge": -1, "series": ["Core-level shifts of Be in wurtzite AlN", "Core-level shifts of Ga in wurtzite AlN", "Core-level shifts of the host's atoms around a guest on a site of Al next to Ga on a site of Al in wurtzite AlN"], "method": "Every value is calculated by DFT, and not measured, in the plane-wave PAW program VASP 6.6.1. The cell has 160 sites, on a lattice from r²SCAN in our DFT code, with one mean-value k-point, a cutoff of 410 eV, a finer grid for the density than usual and the PAW files Al_GW, Be_GW, Ga_d_GW and N. The start is the lowest state of this charge in an earlier search of many sites, shapes and spins, in r²SCAN and HSE06. Its relaxation is in the meta-GGA r²SCAN, as a closed shell. That state's bonds, charges and core levels are used to choose at most three atoms, within 5.5 Å of the defect. On that structure, r²SCAN, the screened hybrid HSE06 and the GGA PBEsol give each one's binding energy as the difference of two total energies (ΔSCF), without and with a whole core hole. Its electron leaves the cell, the valence electrons relax, and the atoms and the other core electrons are held. The hole has no spin, and there is no spin–orbit coupling. Such an energy holds a constant of the PAW file, so only its shift is given, from a reference in the same supercell. Our own code aligns each cell with the perfect one by its far atoms' core levels, and takes out the potential of a charged defect's images, as Kumagai and Oba's point charges (Phys. Rev. B 89, 195205) in the crystal's calculated static permittivity. Bader charges are from critic2, with the smooth valence density summed in the whole density's basins, so they can differ from all-electron ones. The warm-ups start from neutral atoms' density, which in a charged cell draws a harmless warning from VASP's mixer (BRMIX).", "definitions": "A positive shift is to a higher binding energy. It's that between two peaks of one sample, with one Fermi level, in the limit of few defects. A defect that moves the Fermi level also moves all the peaks together, which isn't counted. A charged defect's own potential is counted, with no screening by free carriers or by a nearby defect of the other sign. The initial-state part is from the Kohn–Sham core level in the ground state, and the screening part is the rest, which is negative where the electrons screen the hole better than at the reference. The final state is the one that an SCF with a closed shell reached, and there are no satellites, widths or intensities. Few atoms lie beside a dilute defect, so a shift doesn't show that its peak could be seen. A small v is a vacancy.", "lab_check": "This method missed its lab check, whose mark was a mean miss of 25%. On 36 shifts of a host's atom with one or two known bonds changed, r²SCAN's mean miss was 0.63 eV, or 56% of the measured shifts' mean size (59% in HSE06 and 52% in PBEsol). Of the 34 that were measured at 0.3 eV or more, it gave 33 the right sign and 1 almost no shift, but it gave the smaller shift of Si–H in silicon the wrong sign. All are lines of O, C, Si, Ge or As, so no metal's line was checked, and none was measured at a lone defect in a bulk crystal. They are of the same bond at a surface, at an interface or in a film, where its strain, screening and charge differ. Our shift was too large in 13 of the 14 where our defect was charged (mostly O–H), and too small in 15 of the 22 where it was neutral. On 6 shifts between two forms of a guest, mostly in heavily doped or implanted samples, r²SCAN's mean miss was 2.55 eV (89%), with every sign right. Most of that miss is from two shifts in SiO₂ between forms of opposite charge, which it made about 2.5 times too large.", "known_error": "In our tests in r²SCAN, a cell about twice as large moved 35 shifts at 16 charged defects by a mean 0.02 eV (1.5% of their mean size) and at most 0.08, and 12 shifts at 6 neutral ones by a mean 0.04 eV (6%) and at most 0.15, at a deep defect in silicon. A cutoff of 600 eV with harder PAW files for the light elements moved 20 shifts by a mean 0.01 eV (0.7%). Like atoms' core levels in the perfect cells differ by up to 0.04 eV, and mostly by under 0.01, so a shift of under 0.1 eV means little. Searching 61 defects again, with three times the random moves, found a lower state at 7 of their 183 stable charges (4%).", "notes": ["For Be 1s, r²SCAN's initial-state shifts are rough, and so are its screening parts. The whole shifts aren't affected."], "lines": [{"line": "Be 1s", "atom": "Be1", "which": "the defect's own Be", "neighbours_in_r²SCAN": "4 N at 1.82 to 1.84 Å", "Bader_charge_in_r²SCAN_e": 1.71, "against": "the line of Be_Al(-1) in the same crystal", "shift_eV": {"r²SCAN": -0.03, "HSE06": -0.03, "PBEsol": -0.03}, "agreement_between_methods": "The three methods agree that it's within 0.1 eV of zero. They span 0.00 eV.", "parts_in_r²SCAN_eV": {"screening": 0.0}, "alignment_and_images_included_in_r²SCAN_eV": 0.02, "reference_sites_in_r²SCAN": [{"neighbours": "4 N at 1.83 to 1.84 Å", "Bader_charge_e": 1.71}]}, {"line": "Ga 2p", "atom": "Ga2", "which": "the defect's own Ga", "neighbours_in_r²SCAN": "4 N at 1.93 to 1.97 Å", "Bader_charge_in_r²SCAN_e": 1.59, "against": "the line of Ga_Al(0) in the same crystal", "shift_eV": {"r²SCAN": -0.59, "HSE06": -0.59, "PBEsol": -0.57}, "agreement_between_methods": "The three methods agree on the sign. They span 0.02 eV, or 3% of their mean size.", "parts_in_r²SCAN_eV": {"initial_state": -0.58, "screening": -0.01}, "alignment_and_images_included_in_r²SCAN_eV": -0.46, "reference_sites_in_r²SCAN": [{"neighbours": "4 N at 1.94 to 1.95 Å", "Bader_charge_e": 1.6}]}, {"line": "N 1s", "atom": "N3", "which": "the N whose bonds the defect changes most, or one of several such, which is on or near a site of its own, 1.8 Å from the nearest part of the defect", "neighbours_in_r²SCAN": "1 Be at 1.82 Å, 2 Al at 1.86 Å and 1 Ga at 1.93 Å", "Bader_charge_in_r²SCAN_e": -2.19, "against": "the line of N in the perfect crystal", "shift_eV": {"r²SCAN": -0.87, "HSE06": -0.86, "PBEsol": -0.8}, "agreement_between_methods": "The three methods agree on the sign. They span 0.07 eV, or 8% of their mean size.", "parts_in_r²SCAN_eV": {"initial_state": -0.66, "screening": -0.21}, "alignment_and_images_included_in_r²SCAN_eV": -0.46, "reference_sites_in_r²SCAN": [{"neighbours": "4 Al at 1.89 to 1.90 Å", "Bader_charge_e": -2.41}]}], "structure_in_r²SCAN": {"shape": "One Be lies on a 4-fold site of Al, with 4 N at 1.82 to 1.84 Å. One Ga lies on a 4-fold site of Al, with 4 N at 1.93 to 1.97 Å. Those two atoms are 3.04 Å apart.", "largest_force_eV_per_Å": 0.02, "triplet_above_the_closed_shell_at_this_structure_and_k_point_eV": 5.53, "nearest_and_most_shifted_atoms": {"columns": "atom, x, y and z (Å from the defect's middle), Bader charge (e), and initial-state shift (eV; Al 2p, Be 1s, Ga 2p and N 1s) from its own site in the perfect crystal, or for one of the defect's own atoms from its reference", "rows": ["Be1 0.000 -0.882 1.236 +1.71 -0.03", "Ga2 0.000 0.883 -1.236 +1.59 -0.58", "N3 0.000 0.854 0.694 -2.19 -0.66", "N4 0.000 -0.883 3.058 -2.41 -0.95", "N5 -1.509 -1.749 0.627 -2.41 -0.91", "N6 1.509 -1.749 0.627 -2.41 -0.91", "N7 0.000 -0.929 -1.927 -2.21 -0.43", "N8 -1.587 1.828 -1.904 -2.22 -0.26", "N9 1.588 1.828 -1.905 -2.22 -0.26", "Al10 -1.530 -1.763 3.643 +2.41 -0.55", "Al11 1.530 -1.763 3.643 +2.41 -0.55", "Al12 0.000 0.886 3.641 +2.41 -0.54", "Al13 1.538 1.778 1.201 +2.41 -0.57", "Al14 -1.538 1.778 1.202 +2.41 -0.58", "Al15 1.535 -1.770 -1.250 +2.41 -0.60", "Al16 -1.535 -1.771 -1.250 +2.41 -0.60"]}, "references": {"Be_Al(-1)": "One Be lies on a 4-fold site of Al, with 4 N at 1.83 to 1.84 Å.", "Ga_Al(0)": "One Ga lies on a 4-fold site of Al, with 4 N at 1.94 to 1.95 Å."}, "primitive_cell_Å": ["3.1071 0.0000 0.0000", "-1.5536 2.6908 0.0000", "0.0000 0.0000 4.9789"], "supercell_matrix": [[-4, 0, 0], [1, -2, 2], [2, 5, 0]], "nearest_image_Å": 12.4}, "run_times": ["r²SCAN relaxation in VASP, with core levels and a triplet's single point, 3 runs (160 atoms): 460 to 936 s each on 16 vCPUs (AMD EPYC, Intel Xeon).", "r²SCAN relaxation of the perfect cell in VASP, with core levels (160 atoms): 212 s on 16 vCPUs (AMD EPYC).", "r²SCAN single point in VASP, and its Bader charges in critic2, 4 runs (160 atoms): 374 to 1,617 s each on 16 vCPUs (AMD EPYC, Intel Xeon).", "r²SCAN single points without a core hole and with each, in VASP, from a semilocal warm-up, 4 runs (160 atoms): 304 to 1,155 s each on 16 vCPUs (AMD EPYC, Intel Xeon).", "HSE06 single point without a core hole, in VASP, from a semilocal warm-up, 4 runs (160 atoms): 476 to 1,107 s each on 16 vCPUs (AMD EPYC, Intel Xeon).", "HSE06 single point with a core hole, in VASP, from a semilocal warm-up, 6 runs (160 atoms): 332 to 899 s each on 16 vCPUs (AMD EPYC, Intel Xeon).", "PBEsol single points without a core hole and with each, in VASP, from a semilocal warm-up, 4 runs (160 atoms): 103 to 461 s each on 16 vCPUs (AMD EPYC).", "PBEsol single point without a core hole, in VASP, from a semilocal warm-up (160 atoms): 184 s on 16 vCPUs (AMD EPYC)."]}